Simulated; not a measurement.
{"formula": "Zr5Sb4", "space_group": "P6_3/mcm", "property": "optical response and colour of a metal", "method": {"name": "r²SCAN", "program": "dft", "known_error": "In our tests on 21 metals, its reflectance near 633 nm missed the measured one by 4 percentage points in the median, but by 19 to 28 in copper, TiN and AuAl₂, and in an earlier test by 38 in VN."}, "notes": ["The spectrum is that of independent particles, without local fields or spin–orbit coupling. The free electrons' damping isn't calculated, but taken as 0.1 eV. The transitions between bands are smeared by 0.1 eV, and their lifetimes, which would smooth peaks and dips, are left out.", "A reflectance is a flat surface's at normal incidence, and the colour is that of its mirror reflection in daylight. They and ε are means over polarisations. The film is free-standing and has that mean ε, and the sunlight is AM1.5G. The sphere is far smaller than the wavelength, and a value for a range is a mean over photon energy. The dip is the lowest clear local minimum from 390 to 750 nm, and its place is only rough.", "The lowest plasmon is taken as the first energy at which ε₁ rises through zero with an ε₂ under 2, or under 5 if that zero is sharp. The strongest peak of energy loss can lie far higher. Over 8 eV ε₁ often grazes zero, so the plasmon can be many eV wide, and another zero could have counted. Its energy hasn't been tested against measurement."], "values": {"unscreened_plasma_energy_of_free_electrons_eV": 3.12, "least_unscreened_plasma_energy_over_polarisations_eV": 2.54, "polarisation_of_plasmon_and_onset": "along c", "lowest_plasmon_eV": 17.8, "interband_onset_eV": null, "reflectance_percent": {"450 nm": 41, "550 nm": 44, "633 nm": 53, "650 nm": 54}, "permittivity_at_633_nm": {"ε1": -2.9, "ε2": 15}, "dip_in_reflectance": {"wavelength_nm": 430, "reflectance_percent": 41}, "interband_ε2": {"0.5 eV": 47, "0.75 eV": 54, "1 eV": 45, "1.25 eV": 34, "1.5 eV": 28, "2 eV": 14, "3 eV": 14, "5 eV": 12}, "plasmonic_quality_−ε1/ε2_at_633_nm": 0.19, "colour_CIELAB": {"L*": 73, "a*": 5, "b*": 5, "C*": 7}, "sunlight_absorbed_by_an_opaque_piece_percent": 44, "daylight_through_a_10_nm_film_percent": 33, "width_of_hyperbolic_range_eV": 0.0, "absorption_of_a_small_sphere_in_water_um2_per_um3": {"400 to 700 nm": 16, "700 to 1350 nm": 5.0}, "mean_interband_ε2_from_800_to_2500_nm": 42}, "structure": {"cell": {"a": 8.821, "c": 5.942}, "sites": [["Zr", "4d", "1/3", "2/3", 0], ["Zr", "6g", 0.2807, 0, 0.25], ["Sb", "2b", 0, 0, 0], ["Sb", "6g", 0.6105, 0, 0.25]], "relaxed_in": "r²SCAN", "starting_structure": "a calculated one from the Materials Project"}, "ground_state": {"method": "r²SCAN", "program": "dft", "energy_above_hull_meV_per_atom": 49, "magnetic_order": "none"}, "notes_on_the_results": {"notes": ["The free electrons' plasma energy is 3.12 eV (2.5 across c and 4.0 along c). The plasmon is given for light polarised along c, where the crystal conducts best. That polarisation's ε₁ first rises through zero at 0.61 eV, but with an ε₂ of 48 that is too damped to count as a plasmon. The lowest zero that is sharp, or has little loss, is the plasmon at 17.80 eV.", "For light polarised along c, the ε₂ of the transitions between bands is already over 1 at 0.3 eV, the lowest energy that is looked at, so no onset is given. A clear window, in which it stays under 1 just above the plasmon, is looked for only where the plasmon lies under 5 eV.", "At 633 nm, by axis, ε is −0.90 + 14i across c and −6.8 + 16i along c. Depending on the polarisation, it reflects 49% across c and 60% along c, a contrast of 11 points.", "The absorption of a small sphere of it in water has no strong, clear peak between 0.5 and 5 eV, but rises to 41 μm² per μm³ by 5 eV. The sphere's plasmon needs ε₁ near −3.5 and a small ε₂.", "From 3.93 eV to 5.20 eV, ε₁ is negative for one polarisation and positive for another, and that is the widest of several such stretches. But to count as hyperbolic it has to be larger in size than ε₂ in both, and no such range is 0.05 eV wide. Within that stretch it comes nearest at 4.67 eV, where ε is 1.4 + 12i across c and −1.8 + 15i along c."]}, "run_times": {"this_property": ["r²SCAN single point with independent-particle optics (18 atoms, 200 k-points, 163 empty bands): 50 min on 4 vCPUs (AMD EPYC)."]}}